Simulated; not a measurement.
{"formula": "Mg30NiNbO32", "space_group": "P4/mmm", "property": "Bader charges", "method": {"name": "r²SCAN+U (U = 2.4 eV on Ni), with Bader's analysis of the density", "program": "our DFT code", "known_error": "In our tests on over 100 crystals, our DFT code's and VASP's mean charges of an element differed by 0.01 e in the median, and by about 0.3 e at most, in perchlorates, where our DFT code's match a calculation with all the electrons."}, "notes": ["Sites are numbered by element in the order of the structure's list, and are given only where an element's atoms differ by 0.05 e or more.", "A Bader charge is not an oxidation state: in a salt it's usually smaller, and in an alloy it also counts how the atoms share the space.", "Our own script averages the atoms' charges, and gives any maximum of the density on a bond between two like atoms of a non-metal or metalloid to those atoms.", "The remaining notes are on the crystal's structure and ground state.", "r²SCAN+U can choose the wrong magnetic order, or give one to a crystal that really has none."], "caution": "The crystal's structure or ground state is in some doubt; see the notes after the results.", "values": {"mean_charges_e": {"Mg": 1.74, "Ni": 1.25, "Nb": 1.39, "O": -1.72}, "charges_of_unlike_sites_e": {"O1": -1.67, "O2": -1.69, "O3": -1.74, "O4": -1.74, "O5": -1.66, "O6": -1.74, "O7": -1.69, "O8": -1.74}, "mean_basin_volumes_Å3": {"Mg": 4.5, "Ni": 8.8, "Nb": 13.7, "O": 13.9}}, "structure": {"cell": {"a": 8.444, "c": 8.445}, "sites": [["Mg", "1a", 0, 0, 0], ["Mg", "1c", 0.5, 0.5, 0], ["Mg", "2e", 0, 0.5, 0.5], ["Mg", "2f", 0, 0.5, 0], ["Mg", "4j", 0.2497, 0.2497, 0], ["Mg", "4k", 0.2474, 0.2474, 0.5], ["Mg", "8s", 0.2493, 0, 0.2504], ["Mg", "8t", 0.2479, 0.5, 0.2481], ["Ni", "1b", 0, 0, 0.5], ["Nb", "1d", 0.5, 0.5, 0.5], ["O", "2g", 0, 0, 0.2484], ["O", "2h", 0.5, 0.5, 0.2375], ["O", "4i", 0, 0.5, 0.2485], ["O", "4l", 0.2494, 0, 0], ["O", "4m", 0.2495, 0, 0.5], ["O", "4n", 0.2483, 0.5, 0], ["O", "4o", 0.2374, 0.5, 0.5], ["O", "8r", 0.25, 0.25, 0.2504]], "relaxed_in": "r²SCAN+U (U = 2.4 eV on Ni)", "starting_structure": "a calculated one from the Alexandria database"}, "ground_state": {"method": "r²SCAN+U", "program": "our DFT code", "energy_above_hull_meV_per_atom": 74, "magnetic_order": "ferrimagnetic", "kind_of_order_is_decided_in_this_method": false}, "notes_on_the_results": {"notes": ["The remaining notes are on the crystal's structure and ground state.", "The lowest calculated mixture of competing phases rests on the fitted energy of Ni, with which that metal's compounds are usually off by 0.1 eV for each of its atoms, and seldom by over 0.3. Alloys and other metal-rich compounds of Ni are left out in r²SCAN+U, and one of them might lower the mixture.", "The magnetic order is undecided, since the lowest states are too close to rank with confidence.", "The crystal has moments on Nb, which has no U, and in our tests on such compounds the gap in r²SCAN+U was typically a third of HSE06's."]}, "run_times": {"this_property": ["Our DFT code, r²SCAN+U single point with Bader charges (64 atoms, 150 k-points, spin-polarised): 82 s on 16 vCPUs (AMD EPYC)."]}}